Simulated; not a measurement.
{"formula": "BaMgCrF7", "space_group": "P2_1/c", "property": "electronic permittivity and Born charges", "method": {"name": "HSE06 perturbation theory, with the ions held, on the structure from r²SCAN+U (U = 1 eV on Cr), in its magnetic order", "program": "dft", "known_error": "In our tests of HSE06 on 15 magnetic insulators, beside four in which it gave no value or didn't finish, the electronic permittivity was typically 6% from the measured one, and no crystal's mean error was much over 10%, except in two compounds of Eu, whose values were 20 and 51% too high."}, "notes": ["The indices and the reflectance, at normal incidence, hold well below the gap and above the vibrations, and the polarisability is by Clausius and Mossotti's relation. A single permittivity is a mean over directions, and the single index and the reflectance follow from the mean electronic permittivity. The principal indices are listed lowest first, and the birefringence is their spread.", "Tensors have x along a and y in the plane of a and b, and a Born tensor is that of the atom at its site's listed position, with a row for each direction of the field. An element's sites are numbered in the structure's order.", "The structure's stability wasn't tested in HSE06.", "The remaining notes are on the crystal's structure and ground state.", "In our tests on five chlorides and bromides, the gap in r²SCAN with a U was up to 1.5 eV too narrow. We have tested no fluoride, whose gap may be several eV too narrow.", "r²SCAN+U can choose the wrong magnetic order, or give one to a crystal that really has none."], "caution": "The crystal's structure or ground state is in some doubt; see the notes after the results.", "structure": {"cell": {"a": 5.516, "b": 9.807, "c": 9.554, "beta": 93.04}, "sites": [["Ba", "4e", 0.2385, 0.1784, 0.0006], ["Mg", "4e", 0.1948, 0.6054, 0.811], ["Cr", "4e", 0.3057, 0.6137, 0.187], ["F", "4e", 0.0267, 0.7123, 0.2495], ["F", "4e", 0.1165, 0.5426, 0.6267], ["F", "4e", 0.1297, 0.047, 0.6312], ["F", "4e", 0.2424, 0.6902, 0.0012], ["F", "4e", 0.3833, 0.5447, 0.3665], ["F", "4e", 0.3906, 0.0503, 0.3736], ["F", "4e", 0.4744, 0.7211, 0.7466]], "relaxed_in": "r²SCAN+U (U = 1 eV on Cr)", "starting_structure": "a calculated one from the Materials Project"}, "values": {"electronic_permittivity": 2.31, "refractive_index": 1.52, "principal_refractive_indices": [1.51, 1.524, 1.525], "birefringence": 0.014, "reflectance_below_the_gap": 0.043, "electronic_polarisability_Å3_per_formula_unit": 9.36, "electronic_permittivity_tensor": [[2.3, 0, 0.02], [0, 2.32, 0], [0.02, 0, 2.31]], "born_charges_e": [{"site": "Ba", "mean": 2.68, "tensor": [[2.69, 0.08, 0.05], [0.06, 2.75, -0.06], [0.08, -0.02, 2.6]]}, {"site": "Mg", "mean": 2.12, "tensor": [[2.05, 0.01, 0.05], [0.13, 2.18, -0.12], [0.04, 0.08, 2.14]]}, {"site": "Cr", "mean": 3.06, "tensor": [[2.99, -0.03, 0.07], [-0.06, 3.05, -0.02], [0.05, -0.03, 3.15]]}, {"site": "F1", "mean": -1.13, "tensor": [[-1.31, 0.32, 0.22], [0.28, -1.07, -0.11], [0.18, -0.09, -1.0]]}, {"site": "F2", "mean": -1.16, "tensor": [[-1.08, 0.23, -0.12], [0.21, -1.27, -0.12], [-0.1, -0.14, -1.13]]}, {"site": "F3", "mean": -1.11, "tensor": [[-1.11, 0.44, -0.04], [0.42, -1.42, 0.22], [-0.08, 0.26, -0.81]]}, {"site": "F4", "mean": -1.14, "tensor": [[-0.92, 0.07, -0.13], [0.05, -0.85, 0.24], [-0.14, 0.19, -1.65]]}, {"site": "F5", "mean": -1.16, "tensor": [[-0.87, -0.13, -0.21], [-0.09, -1.04, 0.39], [-0.23, 0.38, -1.56]]}, {"site": "F6", "mean": -1.07, "tensor": [[-1.42, -0.35, 0.16], [-0.32, -1.01, -0.02], [0.24, 0.03, -0.79]]}, {"site": "F7", "mean": -1.1, "tensor": [[-1.02, 0.22, -0.05], [0.18, -1.32, 0.18], [-0.02, 0.15, -0.95]]}]}, "ground_state": {"method": "r²SCAN+U", "program": "dft", "energy_above_hull_meV_per_atom": 8, "magnetic_order": "ferromagnetic", "kind_of_order_is_decided_in_this_method": false}, "notes_on_the_results": {"notes": ["The remaining notes are on the crystal's structure and ground state.", "The magnetic order is undecided, since the lowest states are too close to rank with confidence.", "The gap depends on the order: in r²SCAN+U and on the same k-points, another state, with opposed spins and no net moment, has a gap that is 0.07 eV wider."]}, "run_times": {"this_property": ["HSE06 single point (40 atoms, 6 k-points, spin-polarised): 77 s on 16 vCPUs (Intel Xeon).", "HSE06 DFPT permittivity and Born charges with their ground state (40 atoms, 6 k-points, further k-points of its own for the field's response, spin-polarised): 13 min on 32 vCPUs (Intel Xeon).", "Together these used 7.5 vCPU-hours."]}}